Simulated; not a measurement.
{"formula": "PtBe", "space_group": "Pm-3m", "property": "relaxed structure and formation energy", "method": {"name": "r²SCAN", "program": "our DFT code", "known_error": "On alloys and other crystals with few anions or none in our tests, it missed measured formation enthalpies by 0.05 eV per atom and volumes by 1.5% on average. Its competing phases and elements may have used any of our builds. Put on one zero, their energies agreed within 0.13 meV per atom in nine of ten, but about one magnetic run in fifty ended in another state."}, "notes": ["A learned potential took the relaxation's first steps, and DFT finished it. No distortion of lower symmetry was looked for, except any that an order of spins or orbitals brings, so the crystal may be unstable against one.", "The values with spin–orbit coupling rest on a further run, with no atom moved. All the others leave it out. In our tests on six compounds, our DFT code and VASP differed by 0.01 eV per atom on average in the coupling's effect on the formation energy.", "The hull is built from a list of measured and predicted phases of these elements, in the same method. Most of those were relaxed by a learned potential and then loosely by DFT, which in a few left the potential's cell as it was.", "In our tests the cohesive energies of 22 transition metals missed by 0.4 eV per atom on average, and a compound carries its elements' errors in proportion.", "The states at the Fermi level are averaged over about 0.1 eV.", "The formation energy is relative to fcc Pt and hcp Be."], "structure": {"cell": {"a": 2.83}, "sites": [["Pt", "1a", 0, 0, 0], ["Be", "1b", 0.5, 0.5, 0.5]], "relaxed_in": "r²SCAN", "before_relaxation": {"source": "a calculated one, made by putting other elements into a structure from the Materials Project or the Crystallography Open Database and relaxing it with the learned potential PET-OMat", "space_group": "Pm-3m", "cell": {"a": 2.844}, "sites": [["Pt", "1a", 0, 0, 0], ["Be", "1b", 0.5, 0.5, 0.5]]}}, "values": {"formation_energy_eV_per_atom": -0.765, "energy_above_hull_meV_per_atom": 0, "cohesive_energy_eV_per_atom": 5.5, "band_gap_eV": 0.0, "states_at_fermi_level_per_eV_per_atom": 0.41, "unenhanced_sommerfeld_coefficient_mJ_per_K2_per_mol_of_atoms": 0.96, "density_g_per_cm3": 14.96, "volume_Å3_per_atom": 11.33, "magnetic_order": "none", "formation_energy_with_spin_orbit_eV_per_atom": -0.742, "band_gap_with_spin_orbit_eV": 0.0, "states_at_fermi_level_with_spin_orbit_per_eV_per_atom": 0.37, "dimensions_of_bonding": 3, "is_polar": false, "nearest_neighbours_Å": {"Pt–Be": 2.45}, "neighbours": {"Pt": "8 Be at 2.45 Å and 6 Pt at 2.83 Å", "Be": "8 Pt at 2.45 Å [cube]"}, "shortest_distances_of_other_pairs_Å": {"Be–Be": 2.83}, "lowest_mixture_of_other_formulas": [{"formula": "Pt6Be5", "space_group": "Immm", "share_of_atoms": 0.786, "formation_energy_eV_per_atom": -0.765, "structure_is_by_analogy": true}, {"formula": "PtBe2", "space_group": "Fddd", "share_of_atoms": 0.214, "formation_energy_eV_per_atom": -0.655, "structure_is_from": "OQMD"}], "energy_above_that_mixture_meV_per_atom": -23}, "notes_on_the_results": {"notes": ["Learned potentials relaxed some other structures of this formula and put them higher, and DFT didn't calculate them. The nearest is in space group P2_13, and is estimated to lie about 120 meV per atom higher.", "The relaxed crystal is itself among the listed phases, one built by analogy with a form of PtZn.", "No lower state came from starting with parallel spins."]}, "run_times": {"relaxation_and_ground_state": ["The learned potential PET-MAD, first guess at the structure, which DFT may not use (2 atoms): 17 s on 4 vCPUs (AMD EPYC).", "Our DFT code, r²SCAN single point, 4 runs (2 atoms): from 2 s (500 k-points, spin-polarised) to 5 s (2,916 k-points, spin-polarised, light settings) on 4 vCPUs, summing to 14 s.", "Our DFT code, r²SCAN relaxation, 2 runs (2 atoms, 5 steps): 5 s (4,000 k-points) and 10 s (9,826 k-points) on 4 vCPUs (Intel Xeon).", "Our DFT code, r²SCAN single point with band energies (2 atoms, 2,048 k-points, bands at 285 k-points): 4 s on 4 vCPUs (Intel Xeon 6975P-C).", "Our DFT code, r²SCAN single point with density of states (2 atoms, 5,488 k-points): 4 s on 4 vCPUs (AMD EPYC 9R45).", "Our DFT code, r²SCAN+SOC single point with density of states (2 atoms, 5,488 k-points): 9 s on 4 vCPUs (Intel Xeon 6975P-C).", "Together these used 4.2 vCPU-minutes."]}}